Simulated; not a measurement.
{"formula": "CaFeOSe", "space_group": "Cmc2_1", "property": "effective masses", "method": {"name": "r²SCAN without spin–orbit coupling or phonons, as the bare bands' conductivity masses, averaged over each edge's carriers at 300 K", "program": "The DFT code and BoltzTraP2 26.3.1", "known_error": "We have no test on magnets or on bands as narrow as its holes', whose masses depend strongly on the functional, and whose real carriers often hop as small polarons."}, "notes": ["A carrier's mass is the harmonic mean over directions.", "The distance to the next band is the least at one k-point, among the states within 0.1 eV of the edge.", "The moments are held in their order, which a real crystal may have lost at 300 K. Another order, even of nearly the same energy, can halve or double a heavy mass.", "Values are capped at 50 mₑ. A heavier mass is only rough, and the interpolation's noise can make it far too light.", "Coordinates of k are in the reciprocal axes of the conventional cell.", "The remaining notes are on the crystal's structure and ground state.", "r²SCAN can choose the wrong magnetic order, or give one to a crystal that really has none.", "r²SCAN puts the magnetic metals Cr, Fe and Co too low in energy beside many of their compounds, so this crystal's energy above the hull may be too high."], "caution": "Some of these results are doubtful; see the notes after them.", "structure": {"cell": {"a": 3.907, "b": 13.053, "c": 5.897}, "sites": [["Ca", "4a", 0, 0.168, 0], ["Fe", "4a", 0, 0.4571, 0.1395], ["O", "4a", 0, 0.4253, 0.4539], ["Se", "4a", 0, 0.1532, 0.4969]], "relaxed_in": "r²SCAN", "starting_structure": "a calculated one from the Open Quantum Materials Database"}, "values": {"electron_mass_mₑ": 2.6, "electron_masses_by_direction_mₑ": {"along c": 2.0, "along a": 2.1, "along b": 4.8}, "electron_density_of_states_mass_mₑ": 4.9, "effective_density_of_conduction_states_at_300_K_per_cm3": 2.7e+20, "conduction_bottom_at": "zone-boundary point k = (0.5, 0.5, 0)", "distance_to_the_next_conduction_band_of_its_spin_eV": 0.19, "hole_mass_mₑ": 25, "hole_masses_by_direction_mₑ": {"along a": 11, "along b": 45, "along c": "over 50"}, "hole_density_of_states_mass_mₑ": 26, "effective_density_of_valence_states_at_300_K_per_cm3": 3.4e+21, "valence_top_at": "near k = (0.43, 0, 0.42)", "distance_to_the_next_valence_band_of_its_spin_eV": 0.77}, "ground_state": {"method": "r²SCAN", "program": "dft", "energy_above_hull_meV_per_atom": 45, "magnetic_order": "antiferromagnetic"}, "notes_on_the_results": {"notes": ["Holes, whose edge lies at a point near k = (0.43, 0, 0.42): 11.0 mₑ along a, 45.4 along b and 130 along c, with a harmonic mean of 24.9. Their density-of-states mass, with all bands and valleys, is 26.3 mₑ. At the edge's own wavevector, the next band of its spin lies 1.46 eV lower. Among the states within 0.1 eV of the edge, that vertical distance falls to about 0.77 eV.", "HSE06 puts the conduction bottom at Γ, so the electrons' masses may differ from these.", "HSE06 puts the valence top near k = (0.17, 0.5, 0), so the holes' masses may differ from these.", "The gap of these bands, 1.33 eV, is well under HSE06's, 3.03, but HSE06 can overstate the gaps of such compounds, so either may be the nearer.", "The remaining notes are on the crystal's structure and ground state.", "Without a U, the gap in r²SCAN of a compound with moments on an open d shell can be several times too narrow."]}, "run_times": {"this_property": ["r²SCAN single point with band energies, 6 runs (8 atoms, 320 k-points, spin-polarised): from 11 s (bands at 1 k-point) to 29 s (bands at 320 k-points) on 16 vCPUs (AMD EPYC), summing to 2.2 min.", "BoltzTraP2, band interpolation and Boltzmann transport (8 atoms, 8 bands, 629 irreducible k-points): 12 s on 4 vCPUs (AMD EPYC).", "Together these used 37 vCPU-minutes."]}}